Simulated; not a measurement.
{"formula": "MgPtP", "space_group": "Pmc2_1", "property": "band gap", "method": {"name": "HSE06, without phonons or spin–orbit coupling, but for the values that name the coupling", "program": "dft", "known_error": "In our tests HSE06 closed several narrow gaps, of up to 0.3 eV, and an optical one of 0.75 eV. A zero can also be false where the real crystal has a lower symmetry."}, "structure": {"cell": {"a": 3.933, "b": 8.259, "c": 6.287}, "sites": [["Mg", "2a", 0, 0.0829, 0], ["Mg", "2a", 0, 0.361, 0.4299], ["Pt", "2b", 0.5, 0.1593, 0.6853], ["Pt", "2b", 0.5, 0.3222, 0.0701], ["P", "2b", 0.5, 0.109, 0.3161], ["P", "2b", 0.5, 0.4337, 0.7364]], "relaxed_in": "r²SCAN", "starting_structure": "a guess, made by putting other elements into another crystal's structure, and relaxing or resizing it with learned potentials"}, "values": {"band_gap_eV": 0.0, "band_gap_with_spin_orbit_eV": 0.0}, "ground_state": {"method": "r²SCAN", "program": "dft", "energy_above_hull_meV_per_atom": 54, "band_gap_eV": 0.0, "band_gap_with_spin_orbit_eV": 0.0, "magnetic_order": "none"}, "notes_on_the_results": {"notes": ["When HSE06 is made self-consistent with spin–orbit coupling, there is still no gap."]}, "run_times": {"this_property": ["HSE06 single point with band energies (12 atoms, 108 k-points, bands at 8 k-points): 62 s on 16 vCPUs (Intel Xeon).", "r²SCAN+SOC single point with band energies (12 atoms, 140 k-points, with a search for the band edges over many further k-points): 56 s on 16 vCPUs (Intel Xeon).", "HSE06+SOC single point with band energies (12 atoms, 108 k-points, bands at 4 k-points): 1.9 min on 32 vCPUs (AMD EPYC).", "Together these used 93 vCPU-minutes."]}}